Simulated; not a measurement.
{"formula": "Mg8Cu", "space_group": "I4/mmm", "property": "optical response and colour of a metal", "method": {"name": "r²SCAN", "program": "dft", "known_error": "In our tests on 21 metals, its reflectance near 633 nm missed the measured one by 4 percentage points in the median, but by 19 to 28 in copper, TiN and AuAl₂, and in an earlier test by 38 in VN."}, "notes": ["The spectrum is that of independent particles, without local fields or spin–orbit coupling. The free electrons' damping isn't calculated, but taken as 0.1 eV. The transitions between bands are smeared by 0.1 eV, and their lifetimes, which would smooth peaks and dips, are left out.", "A reflectance is a flat surface's at normal incidence, and the colour is that of its mirror reflection in daylight. They and ε are means over polarisations. The film is free-standing and has that mean ε, and the sunlight is AM1.5G. The sphere is far smaller than the wavelength, and a value for a range is a mean over photon energy.", "The lowest plasmon is taken as the first energy at which ε₁ rises through zero with an ε₂ under 2, or under 5 if that zero is sharp. The strongest peak of energy loss can lie far higher. Over 8 eV ε₁ often grazes zero, so the plasmon can be many eV wide, and another zero could have counted. Its energy hasn't been tested against measurement."], "structure": {"cell": {"a": 10.348, "c": 3.477}, "sites": [["Mg", "8h", 0.3476, 0.3476, 0], ["Mg", "8i", 0.3334, 0, 0], ["Cu", "2a", 0, 0, 0]], "relaxed_in": "r²SCAN", "starting_structure": "a calculated one from the Alexandria database"}, "values": {"unscreened_plasma_energy_of_free_electrons_eV": 6.84, "least_unscreened_plasma_energy_over_polarisations_eV": 6.66, "polarisation_of_plasmon_and_onset": "none, as they are those of the mean ε", "lowest_plasmon_eV": 11.11, "interband_onset_eV": null, "reflectance_percent": {"450 nm": 89, "550 nm": 89, "633 nm": 88, "650 nm": 88}, "permittivity_at_633_nm": {"ε1": -33, "ε2": 13}, "interband_ε2": {"0.5 eV": 54, "0.75 eV": 77, "1 eV": 80, "1.25 eV": 56, "1.5 eV": 31, "2 eV": 11, "3 eV": 3.0, "5 eV": 0.8}, "plasmonic_quality_−ε1/ε2_at_633_nm": 2.5, "colour_CIELAB": {"L*": 96, "a*": 0, "b*": 0, "C*": 0}, "sunlight_absorbed_by_an_opaque_piece_percent": 13, "daylight_through_a_10_nm_film_percent": 22, "width_of_hyperbolic_range_eV": 0.0, "absorption_of_a_small_sphere_in_water_um2_per_um3": {"400 to 700 nm": 5.5, "700 to 1350 nm": 1.4}, "mean_interband_ε2_from_800_to_2500_nm": 62}, "ground_state": {"method": "r²SCAN", "program": "dft", "energy_above_hull_meV_per_atom": 69, "magnetic_order": "none"}, "notes_on_the_results": {"notes": ["The free electrons' plasma energy is 6.84 eV (6.9 across c and 6.7 along c). With the transitions between bands, the lowest plasmon lies at 11.11 eV, where the mean ε₁ rises through zero and ε₂, with the free electrons' part, is 0.15.", "Up to 8 eV, the mean ε₂ of the transitions between bands has a local peak of 85 at 0.9 eV. It is already over 1 at 0.3 eV, the lowest energy that is looked at, so no onset is given. But it falls under 1 higher up. Counting only energies below 5 eV, it stays there longest from 4.64 eV, and that stretch lasts up to 19 eV, as far as is looked. A clear window, in which it stays under 1 just above the plasmon, is looked for only where the plasmon lies under 5 eV.", "The absorption of a small sphere of it in water has no strong, clear peak between 0.5 and 5 eV, but rises to 435 μm² per μm³ by 5 eV. The sphere's plasmon needs ε₁ near −3.5 and a small ε₂."]}, "run_times": {"this_property": ["r²SCAN single point with independent-particle optics (9 atoms, 375 k-points, 106 bands, k·p interpolation between the k-points): 71 s on 4 vCPUs (AMD EPYC)."]}}